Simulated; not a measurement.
{"formula": "CaGeF6", "space_group": "R-3", "property": "surface energy and band edges", "of": {"face": "(0 0 0 1)", "termination": "half a plane of Ca, with 3 F at 1.32 Å beneath it as cut"}, "method": {"name": "r²SCAN on a slab", "program": "dft"}, "notes": ["The cut leaves half of one plane on each side, and a face that ends in a whole plane can have very different values.", "The cut breaks 12.4 Ca–F (2.26 Å) bonds per nm², for the two new faces together.", "The slab is bare and stoichiometric. A learned potential (PET-OMat) chose its cut and starting positions, from which r²SCAN relaxed it.", "The remaining notes are on the crystal's structure and ground state.", "The gap of a halide in r²SCAN is typically 25 to 35% too narrow, by our tests."], "caution": "Some of these results are doubtful; see the notes after them.", "structure": {"cell": {"a": 5.293, "c": 14.172}, "sites": [["Ca", "3a", 0, 0, 0], ["Ge", "3b", 0, 0, 0.5], ["F", "18f", 0.0433, 0.4044, 0.2402]], "relaxed_in": "r²SCAN", "starting_structure": "a calculated one, made by putting other elements into a structure from the Materials Project or the Crystallography Open Database and relaxing it with the learned potential PET-OMat", "slab": {"atoms": 48, "thickness_A": 14.2, "surface_cell": {"a": 5.29, "b": 9.17, "gamma": 90.0}}}, "values": {"surface_energy_J_per_m2": null, "ionisation_energy_eV": null, "electron_affinity_eV": null}, "ground_state": {"method": "r²SCAN", "program": "dft", "energy_above_hull_meV_per_atom": 0, "magnetic_order": "none"}, "notes_on_the_results": {"notes": ["More than 3.5 Å below the face, neighbouring atoms move 0.9 Å against each other as the slab relaxes, so it may no longer be a piece of this crystal. So its figures are unreliable, and none is given as a value."], "on_the_method": {"known_error": "None applies, since it gives no value."}}, "run_times": {"this_property": ["The learned potential PET-OMat, first guess at the structure, which DFT may not use (8 atoms): 16 s on 4 vCPUs (AMD EPYC).", "The learned potential PET-OMat, screening and relaxations of candidate slabs, 3 runs (at most 128 atoms): from 2.2 min (1 face) to 12 min (15 faces) on 16 vCPUs, summing to 17 min.", "r²SCAN relaxation in a fixed cell (24 atoms, 12 k-points, cell with vacuum, 5 steps): 52 s on 4 vCPUs (Intel Xeon Platinum 8488C).", "r²SCAN relaxation in a fixed cell, 3 runs (cell with vacuum): from 28 s (40 atoms, 12 k-points, 6 steps) to 92 s (48 atoms, 8 k-points, 11 steps) on 16 vCPUs (Intel Xeon), summing to 2.7 min.", "r²SCAN single point, 5 runs: from 5 s (8 atoms, 112 k-points) to 23 s (16 atoms, 72 k-points) on 4 vCPUs, summing to 91 s.", "r²SCAN single point, 3 runs (cell with vacuum): from 18 s (40 atoms, 16 k-points) to 47 s (48 atoms, 12 k-points) on 16 vCPUs, summing to 1.7 min.", "r²SCAN single point with band energies (40 atoms, 16 k-points, bands at 38 k-points, cell with vacuum): 54 s on 16 vCPUs (Intel Xeon).", "r²SCAN single point with band energies (8 atoms, 4×4×4 k-mesh, bands at 1 k-point): 6 s on 4 vCPUs (Intel Xeon).", "HSE06 single point (8 atoms, 4×4×4 k-mesh): 8 s on 16 vCPUs (AMD EPYC).", "HSE06 single point (24 atoms, 9 k-points, cell with vacuum): 26 s on 16 vCPUs (Intel Xeon).", "Together these used 6.4 vCPU-hours.", "These runs were for 3 cuts of its faces together."]}}